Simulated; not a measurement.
{"defect": "a vacancy of W", "place": "3.2 Å into the monolayer WSe₂ from interface 2, monolayer WSe₂ over amorphous HfO₂", "stack": "amorphous HfO₂ on monolayer WSe₂", "series": ["the W vacancy in a stack of amorphous HfO₂ on monolayer WSe₂, by its depth at interface 2, monolayer WSe₂ over amorphous HfO₂"], "model": "The clean cell has 210 atoms and is 13.2 × 11.4 Å in the plane. It repeats 6 Å of monolayer WSe₂ and 14 Å of amorphous HfO₂, with no vacuum. The periodic stack alternates unstrained monolayer WSe₂ with amorphous HfO₂, whose outermost O atoms are 12 Å apart, across van der Waals gaps. Two Se atoms have weak bonds, of 3.2 and 3.3 Å, to exposed Hf. The oxide's faces have 2.7 hydroxyl groups per nm². The oxide was melted and quenched alone, between flat walls, on the learned potential NEP89, and then annealed on the learned potential PET-MAD, while a restraint kept the film from polarising along the normal. This one was chosen from 8 that r²SCAN+rVV10 relaxed, by their energies, gaps, built-in fields and odd coordinations. r²SCAN+rVV10 aged it by keeping whichever of 126 local disturbances lowered it, and relaxed its atoms and its period. It is one model of many possible local structures.", "method": "Plane-wave PAW DFT in our DFT code, with waves that fade out about a cutoff of 510 eV and end at 561, the one k-point (¼, ¼, ¼) and 0.01 eV of Gaussian smearing. The meta-GGA r²SCAN and the screened hybrid HSE06 each relaxed all the atoms, at a fixed lattice. In this stack r²SCAN has rVV10 and HSE06 has D3(BJ), and the others have no dispersion. In the model that corrects for periodic images, the sheet has its bulk crystal's permittivities over one layer's spacing, and a further 0.6 Å of vacuum, with smoothed edges, parts it from the insulator on each side. That width was fitted to the far atoms' potentials in 58 charged states of such stacks with glasses, and in five with h-BN. The learned potential PET-MAD, which knows no charge, relaxed 68 starts near this site and proposed 22 forms. Rough neutral single points, and then the relaxed states' orbitals, suggested which charges could be stable with the Fermi level between about -0.2 and 2.0 eV on HSE06's scale below. No charge past ±4 was tried, nor past ±2 in a cell that differs from the clean one only by an O atom or an added H. r²SCAN relaxed the likeliest forms, and some that were built by rule, with the charge +4, +3, +2, +1, 0, −1, −2, −3 or −4. In each charge that it held, it also relaxed any new form among the lowest two that another learned potential found from those forms and 32 or more distortions. That search had two rounds, whose starts and forms are counted together, repeats included. The second had more and other distortions, and handed up to twice as many forms to r²SCAN. In the end each charge's Gaussian was moved across the layers from the defect's centre, by its fitted dipole over that charge and by 4 Å at most. The dipole was fitted again there, and that correction is the one used unless it gave a lower energy. The forms were then ranked again. HSE06 relaxed the lowest of them and further starts, with the charge +2, +1, 0, −1, −2, −3 or −4. Each charge's lowest state was then solved again, in every functional, with a free spin and a search for lower electronic states. A charge counts only if it stays at the defect. Its periodic images are removed by this study's own solution of Komsa and Pasquarello's model, with a Gaussian charge and a fitted dipole between layers of calculated permittivity, lined up at the far atoms. As a check, HSE06 relaxed each state again in a cell of twice the area, without that search. A layer's band edges are calculated apart, in the same functional on a k-mesh, and lined up by the potential at its inner atoms. They are the bulk material's, and lack a thin layer's confinement, though a monolayer's are those of the lone sheet. A crystal's have r²SCAN's shift from spin–orbit coupling, which nothing else has, and a glass's lie in the tails of its bands. No energy has vibrations or temperature.", "known_errors": "Against 10 measured levels of dangling bonds at Si and SiC under SiO₂, HSE06 was 0.58 eV off on average (28% of the gap). That failed our check, as it did no better between like cases than predicting no change. On Si its +1/0 levels were on average 0.31 eV too low (28%), and its 0/−1 levels 0.13 eV too high (12%). On SiC those of a C adatom over a second-layer C, which may not be the measured centre, were 2.01 eV too high (62%). Against 46 measured levels of main-group defects in bulk crystals, placed in the middle of such stacks' channels, HSE06 gave a value for 43, and was 0.13 eV off on average (7% of the gap). That missed our marks, but beat predicting no change between like cases. Against 24 measured levels of transition metals placed likewise, HSE06 was 0.18 eV off on average (13% of the gap). That passed our check. Against 9 measured levels in insulators, which are less surely assigned, HSE06 gave a value for 7, and was 0.54 eV off on average (8% of the insulator's calculated gap), mostly too low. That missed our marks, but beat predicting no change between like cases. Against 36 measured valence offsets at insulators, HSE06 was 0.73 eV off on average (36% of their size), mostly too low. That missed our marks, but beat predicting no change between like cases. HSE06's isotropic hyperfine couplings were a median of 22% from 9 measured ones. That missed our marks, but beat predicting no change between like cases. A 4×4 k-mesh moved r²SCAN's formation energies of seven defects by up to 0.03 eV (about 1%) in a stack on Si that is 12 Å wide, and a Si vacancy's by 0.18 eV (about 5%) in one of 11 Å. The search for forms had one round unless the method says two, and it can miss a lower one, above all in a glass. After one round, a harder search put some charge over 0.1 eV lower in r²SCAN in 18 of 70 random defects, by 0.55 eV on average (19% of those formation energies) and up to 1.3. After two, a third round did so in 8 of 50 others, by 0.47 eV on average (23% of those formation energies) and up to 1.0. A state with fewer than two unpaired electrons had our DFT code's light search for lower electronic states, and its standard one lowered none of 180 such states. In 139 defects, VASP's r²SCAN levels on the same structures differed by 0.02 eV on average (0.8% of the first layer's HSE06 gap).", "notes": ["A cell of twice the area moves HSE06's energy of charge −4 by +0.24 eV, so the values aren't converged to better than that.", "HSE06's charge −2 has opposed spins, and is a broken-symmetry state.", "At a level outside the gap of monolayer WSe₂, one of the two charges would in time give its carrier to those bands. It stays at the defect here, since this thin cell's gap is wider or its own atoms hold it."], "conventions": "Edges, levels and orbitals count from each functional's own valence edge of monolayer WSe₂, where that layer comes nearest to the defect. A formation energy has the Fermi level there, and exchanges atoms with bcc W. A solid element has its r²SCAN structure, a dense k-mesh, and no spin unless it's Cr, Mn, Fe, Co or Ni. A hybrid's energy for a metal is a doubtful zero, as the program often warned there of an unstable state, and its search lowered Co and Ni by 0.1 to 0.3 eV an atom. Atoms keep their numbers in the clean stack. The near atoms' places count from the defect's centre, with z across the layers. Each is at its periodic image nearest that, so a bond may cross the cell's edge. An IAO charge is an atom's charge in our DFT code's intrinsic atomic orbitals. A distortion leaves out any shift of the whole sheet against the film.", "the_site_in_the_clean_stack_in_HSE06": {"atoms": [{"atom": "W17", "bonds_angstrom": ["Se 2.516", "Se 2.517", "Se 2.521", "Se 2.522", "Se 2.523", "Se 2.534"], "iao_charge": 0.31}], "distances_between_its_neighbours_angstrom": [3.27, 3.28, 3.28, 3.29, 3.3, 3.31]}, "band_edges_eV": {"HSE06": {"monolayer WSe₂": {"valence": 0.0, "conduction": 1.75}, "amorphous HfO₂": {"valence": -2.29, "conduction": 3.26}}, "HISS": {"monolayer WSe₂": {"valence": 0.0, "conduction": 1.82}, "amorphous HfO₂": {"valence": -2.82, "conduction": 3.54}}, "TASK": {"monolayer WSe₂": {"valence": 0.0, "conduction": 1.49}, "amorphous HfO₂": {"valence": -1.84, "conduction": 3.48}}, "r²SCAN": {"monolayer WSe₂": {"valence": 0.0, "conduction": 1.41}, "amorphous HfO₂": {"valence": -1.78, "conduction": 2.63}}}, "lowest held charges as the Fermi level rises through the gap of monolayer WSe₂": {"HSE06": ["0", "−1", "−2", "−3", "−4"], "HISS": ["0", "−1", "−2", "−3", "−4"], "TASK": ["0", "−1", "−2", "−3"], "r²SCAN": ["0", "−1", "−2", "−3", "−4"]}, "charge_transition_levels": [{"charges": "+1/0", "eV": {"HSE06": -0.08, "HISS": -0.09, "TASK": -0.17, "r²SCAN": -0.23}, "against monolayer WSe₂": {"under the valence edge": ["HSE06", "HISS", "TASK", "r²SCAN"]}, "in_HSE06": {"both_charges_can_be_the_lowest": true, "mass_weighted_distortion_angstrom_root_u": 4.2, "from the edges of monolayer WSe₂, eV": {"over_valence": -0.08, "under_conduction": 1.83}, "from the edges of amorphous HfO₂, eV": {"over_valence": 2.21, "under_conduction": 3.34}, "at the fixed atoms of charge +1": {"vertical_level_eV": 0.14, "relaxation_energy_eV": 0.22}, "at the fixed atoms of charge 0": {"vertical_level_eV": -0.42, "relaxation_energy_eV": 0.34}, "eV in a cell of twice the area": 0.01}}, {"charges": "0/−1", "eV": {"HSE06": 0.28, "HISS": 0.22, "TASK": 0.27, "r²SCAN": 0.18}, "against monolayer WSe₂": {"in the gap": ["HSE06", "HISS", "TASK", "r²SCAN"]}, "in_HSE06": {"both_charges_can_be_the_lowest": true, "note": "The two charges differ in their bonds, so the distortion and any relaxation energy include that rebonding, which may have a barrier.", "from the edges of monolayer WSe₂, eV": {"over_valence": 0.28, "under_conduction": 1.47}, "from the edges of amorphous HfO₂, eV": {"over_valence": 2.57, "under_conduction": 2.99}, "at the fixed atoms of charge 0": {"vertical_level_eV": 0.52, "relaxation_energy_eV": 0.25}, "at the fixed atoms of charge −1": {"vertical_level_eV": 0.06, "relaxation_energy_eV": 0.21}, "eV in a cell of twice the area": 0.34}}, {"charges": "−1/−2", "eV": {"HSE06": 0.75, "HISS": 0.75, "TASK": 0.79, "r²SCAN": 0.58}, "against monolayer WSe₂": {"in the gap": ["HSE06", "HISS", "TASK", "r²SCAN"]}, "in_HSE06": {"both_charges_can_be_the_lowest": true, "mass_weighted_distortion_angstrom_root_u": 2.6, "from the edges of monolayer WSe₂, eV": {"over_valence": 0.75, "under_conduction": 1.0}, "from the edges of amorphous HfO₂, eV": {"over_valence": 3.04, "under_conduction": 2.51}, "at the fixed atoms of charge −1": {"vertical_level_eV": 0.97, "relaxation_energy_eV": 0.22}, "at the fixed atoms of charge −2": {"vertical_level_eV": 0.57, "relaxation_energy_eV": 0.18}, "eV in a cell of twice the area": 0.8}}, {"charges": "−2/−3", "eV": {"HSE06": 1.18, "HISS": 1.14, "TASK": 1.17, "r²SCAN": 0.97}, "against monolayer WSe₂": {"in the gap": ["HSE06", "HISS", "TASK", "r²SCAN"]}, "in_HSE06": {"both_charges_can_be_the_lowest": true, "mass_weighted_distortion_angstrom_root_u": 3.6, "from the edges of monolayer WSe₂, eV": {"over_valence": 1.18, "under_conduction": 0.57}, "from the edges of amorphous HfO₂, eV": {"over_valence": 3.47, "under_conduction": 2.09}, "at the fixed atoms of charge −2": {"vertical_level_eV": 1.42, "relaxation_energy_eV": 0.24}, "at the fixed atoms of charge −3": {"vertical_level_eV": 0.95, "relaxation_energy_eV": 0.23}, "eV in a cell of twice the area": 1.22}}, {"charges": "−3/−4", "eV": {"HSE06": 1.51, "HISS": 1.59, "TASK": 1.64, "r²SCAN": 1.28}, "against monolayer WSe₂": {"in the gap": ["HSE06", "HISS", "r²SCAN"], "over the conduction edge": ["TASK"]}, "in_HSE06": {"both_charges_can_be_the_lowest": true, "from the edges of monolayer WSe₂, eV": {"over_valence": 1.51, "under_conduction": 0.24}, "from the edges of amorphous HfO₂, eV": {"over_valence": 3.8, "under_conduction": 1.75}, "at the fixed atoms of charge −3": {"vertical_level_eV": 1.82, "relaxation_energy_eV": 0.31}, "at the fixed atoms of charge −4": {"vertical_level_eV": 1.38, "relaxation_energy_eV": 0.13}, "eV in a cell of twice the area": 1.6}}], "U = E(q+1) + E(q−1) − 2E(q), in eV, by q": {"+1": {"r²SCAN": 0.37}, "0": {"HSE06": 0.36, "HISS": 0.3, "TASK": 0.44, "r²SCAN": 0.41}, "−1": {"HSE06": 0.48, "HISS": 0.53, "TASK": 0.52, "r²SCAN": 0.4}, "−2": {"HSE06": 0.42, "HISS": 0.39, "TASK": 0.38, "r²SCAN": 0.39}, "−3": {"HSE06": 0.33, "HISS": 0.45, "TASK": 0.47, "r²SCAN": 0.31}}, "charge_states": [{"charge": "+1", "formation_energy_eV": {"HSE06": 5.97, "HISS": 5.93, "r²SCAN": 5.4}, "in_HSE06": {"net_spin_moment_mu_B": 1, "atoms": [{"atom": "Se18", "bonds_angstrom": {"W32": 2.478, "W29": 2.483}, "bond_angles_degrees": [83.3], "iao_charge": -0.11, "iao_charge_in_the_clean_stack": -0.15}, {"atom": "Se40", "bonds_angstrom": {"W45": 2.455, "W38": 2.567, "Hf78": 3.128}, "bond_angles_degrees": [81.3, 129.5, 133.0], "iao_charge": -0.25, "iao_charge_in_the_clean_stack": -0.14}, {"atom": "Se39", "bonds_angstrom": {"W38": 2.441, "W45": 2.539}, "bond_angles_degrees": [82.1], "iao_charge": -0.23, "iao_charge_in_the_clean_stack": -0.17}, {"atom": "Se8", "bonds_angstrom": {"W6": 2.485, "W20": 2.488}, "bond_angles_degrees": [81.5], "iao_charge": -0.24, "iao_charge_in_the_clean_stack": -0.15}, {"atom": "Se19", "bonds_angstrom": {"W32": 2.513, "W29": 2.514}, "bond_angles_degrees": [81.9], "iao_charge": -0.06, "iao_charge_in_the_clean_stack": -0.14}, {"atom": "Se7", "bonds_angstrom": {"W20": 2.505, "W6": 2.555, "Hf94": 3.178}, "bond_angles_degrees": [79.8, 116.4, 146.6], "iao_charge": -0.35, "iao_charge_in_the_clean_stack": -0.2}], "distances_across_the_defect_angstrom": {"Se18–Se19": 3.09, "Se40–Se39": 3.2, "Se18–Se39": 3.25, "Se8–Se7": 3.26, "Se18–Se7": 3.31, "Se40–Se8": 3.32}, "largest_move_of_a_host_atom_angstrom": {"within 5 Å": 0.27, "beyond": 0.25}, "hirshfeld_spins": {"Se19": 0.53, "Se18": 0.27}, "hyperfine_couplings_MHz": [{"atom": "Se19", "isotope": "Se-77", "isotropic": 28.3, "principal_values": [-265.2, -258.1, 608.2]}, {"atom": "Se18", "isotope": "Se-77", "isotropic": 59.7, "principal_values": [-85.5, -83.7, 348.2]}, {"atom": "Se40", "isotope": "Se-77", "isotropic": 60.2, "principal_values": [41.2, 42.3, 97.1]}, {"atom": "Se39", "isotope": "Se-77", "isotropic": 13.2, "principal_values": [-20.0, -17.3, 76.8]}], "localised_orbitals": [{"eV": -1.78, "spin": "up", "filling": 1.0, "share_on_the_near_atoms": 0.51, "largest_shares": {"Se19": 0.1, "Se18": 0.06, "Se39": 0.06, "Se7": 0.04}}, {"eV": -0.8, "spin": "up", "filling": 1.0, "share_on_the_near_atoms": 0.75, "largest_shares": {"Se7": 0.22, "Se40": 0.17, "Se39": 0.16, "Se8": 0.1}}, {"eV": -0.72, "spin": "down", "filling": 1.0, "share_on_the_near_atoms": 0.76, "largest_shares": {"Se7": 0.24, "Se40": 0.17, "Se39": 0.14, "Se8": 0.1}}, {"eV": 0.07, "spin": "down", "filling": 0.0, "share_on_the_near_atoms": 0.75, "largest_shares": {"W29": 0.15, "W32": 0.13, "W45": 0.09, "Se8": 0.06}}, {"eV": 0.08, "spin": "up", "filling": 0.0, "share_on_the_near_atoms": 0.76, "largest_shares": {"W45": 0.18, "W38": 0.11, "W29": 0.1, "Se18": 0.06}}, {"eV": 0.15, "spin": "up", "filling": 0.0, "share_on_the_near_atoms": 0.75, "largest_shares": {"W32": 0.16, "W20": 0.14, "W29": 0.1, "W6": 0.08}}], "included_correction_for_periodic_images_eV": 0.06, "near_atoms_angstrom": {"Se8": [-1.54, 0.94, -1.45], "Se18": [1.67, 0.91, 1.38], "Se39": [0.07, -1.92, 1.54], "Se40": [0.16, -1.9, -1.66], "Se7": [-1.61, 1.08, 1.8], "Se19": [1.86, 1.0, -1.7], "W6": [-3.26, 0.08, 0.13], "W38": [-1.53, -2.91, 0.0], "W20": [-1.65, 2.9, 0.08], "W45": [1.74, -2.93, -0.08], "W32": [1.86, 2.91, -0.07], "W29": [3.51, 0.06, -0.05], "Se28": [-3.19, -1.82, -1.55], "Se27": [-3.16, -1.9, 1.7], "Se22": [0.05, 3.74, -1.64], "Se46": [3.34, -1.88, 1.59], "Se47": [3.41, -1.89, -1.68], "Hf78": [0.04, -1.76, -4.78], "Hf94": [-1.11, 1.99, 4.81]}}, "change of HSE06's formation energy in a cell of twice the area, eV": -0.1, "higher_forms_without_the_electronic_search": {"HSE06": [{"eV_higher": 0.12, "net_spin_moment_mu_B": 3}], "r²SCAN": [{"eV_higher": 0.17, "net_spin_moment_mu_B": 3}, {"eV_higher": 0.89, "net_spin_moment_mu_B": 1, "new_bonds_angstrom": {"Se7–Se8": 2.39}, "broken_bonds_angstrom": {"Se8–Hf83": 5.02}}]}}, {"charge": "0", "formation_energy_eV": {"HSE06": 5.88, "HISS": 5.84, "r²SCAN": 5.17}, "in_HSE06": {"net_spin_moment_mu_B": 0, "atoms": [{"atom": "Se18", "bonds_angstrom": {"W32": 2.407, "W29": 2.56}, "bond_angles_degrees": [80.9], "iao_charge": -0.18, "iao_charge_in_the_clean_stack": -0.15}, {"atom": "Se40", "bonds_angstrom": {"W45": 2.504, "W38": 2.532, "Hf78": 2.971}, "bond_angles_degrees": [80.8, 131.4, 134.5], "iao_charge": -0.32, "iao_charge_in_the_clean_stack": -0.14}, {"atom": "Se39", "bonds_angstrom": {"W38": 2.464, "W45": 2.495}, "bond_angles_degrees": [82.3], "iao_charge": -0.23, "iao_charge_in_the_clean_stack": -0.17}, {"atom": "Se8", "bonds_angstrom": {"W20": 2.481, "W6": 2.481}, "bond_angles_degrees": [81.7], "iao_charge": -0.23, "iao_charge_in_the_clean_stack": -0.15}, {"atom": "Se19", "bonds_angstrom": {"W29": 2.417, "W32": 2.575}, "bond_angles_degrees": [80.4], "iao_charge": -0.21, "iao_charge_in_the_clean_stack": -0.14}, {"atom": "Se7", "bonds_angstrom": {"W20": 2.533, "W6": 2.551, "Hf94": 3.044}, "bond_angles_degrees": [79.3, 117.7, 147.0], "iao_charge": -0.38, "iao_charge_in_the_clean_stack": -0.2}], "distances_across_the_defect_angstrom": {"Se40–Se39": 3.21, "Se18–Se19": 3.23, "Se8–Se7": 3.25, "Se18–Se39": 3.27, "Se40–Se8": 3.32, "Se8–Se19": 3.35}, "new_bonds_angstrom": {"Se7–Hf94": 3.04}, "largest_move_of_a_host_atom_angstrom": {"within 5 Å": 0.41, "beyond": 0.34}, "localised_orbitals": [{"eV": -0.51, "spin": "both", "filling": 1.0, "share_on_the_near_atoms": 0.76, "largest_shares": {"Se7": 0.27, "Se40": 0.16, "Se39": 0.11, "Se8": 0.1}}, {"eV": -0.33, "spin": "both", "filling": 1.0, "share_on_the_near_atoms": 0.77, "largest_shares": {"Se19": 0.22, "Se40": 0.17, "Se18": 0.16, "Se7": 0.04}}, {"eV": 0.44, "spin": "both", "filling": 0.0, "share_on_the_near_atoms": 0.78, "largest_shares": {"W38": 0.15, "W45": 0.14, "W6": 0.1, "W20": 0.07}}, {"eV": 0.58, "spin": "both", "filling": 0.0, "share_on_the_near_atoms": 0.76, "largest_shares": {"W32": 0.12, "W29": 0.11, "W20": 0.1, "Se18": 0.09}}, {"eV": 0.83, "spin": "both", "filling": 0.0, "share_on_the_near_atoms": 0.81, "largest_shares": {"W6": 0.09, "W20": 0.09, "W45": 0.09, "W38": 0.08}}], "included_correction_for_periodic_images_eV": 0.0, "near_atoms_angstrom": {"Se8": [-1.43, 1.0, -1.35], "Se39": [0.15, -1.75, 1.44], "Se18": [1.76, 1.09, 1.53], "Se40": [0.14, -1.91, -1.77], "Se7": [-1.59, 1.15, 1.89], "Se19": [1.9, 1.05, -1.69], "W38": [-1.49, -2.83, -0.06], "W6": [-3.2, 0.17, 0.17], "W45": [1.77, -2.83, -0.11], "W20": [-1.57, 2.98, 0.14], "W29": [3.5, 0.17, -0.1], "W32": [1.89, 2.97, 0.02], "Se28": [-3.17, -1.72, -1.54], "Se27": [-3.1, -1.83, 1.69], "Se46": [3.36, -1.78, 1.55], "Se22": [0.11, 3.79, -1.59], "Se47": [3.45, -1.8, -1.71], "Hf78": [0.02, -1.79, -4.73], "Hf94": [-1.12, 1.95, 4.79]}}, "change of HSE06's formation energy in a cell of twice the area, eV": -0.01, "higher_forms_without_the_electronic_search": {"r²SCAN": [{"eV_higher": 0.03, "net_spin_moment_mu_B": 2}, {"eV_higher": 0.36, "net_spin_moment_mu_B": 0, "new_bonds_angstrom": {"Se18–Se19": 2.36}}, {"eV_higher": 0.52, "net_spin_moment_mu_B": 0, "new_bonds_angstrom": {"Se18–Se19": 2.39}}]}}, {"charge": "−1", "formation_energy_eV": {"HSE06": 6.16, "HISS": 6.06, "r²SCAN": 5.35}, "in_HSE06": {"net_spin_moment_mu_B": 1, "atoms": [{"atom": "Se18", "bonds_angstrom": {"W32": 2.405, "W29": 2.545}, "bond_angles_degrees": [81.0], "iao_charge": -0.22, "iao_charge_in_the_clean_stack": -0.15}, {"atom": "Se40", "bonds_angstrom": {"W45": 2.51, "W38": 2.536, "Hf78": 2.914}, "bond_angles_degrees": [80.8, 129.5, 134.1], "iao_charge": -0.34, "iao_charge_in_the_clean_stack": -0.14}, {"atom": "Se39", "bonds_angstrom": {"W45": 2.458, "W38": 2.488}, "bond_angles_degrees": [82.7], "iao_charge": -0.24, "iao_charge_in_the_clean_stack": -0.17}, {"atom": "Se8", "bonds_angstrom": {"W20": 2.458, "W6": 2.507}, "bond_angles_degrees": [82.0], "iao_charge": -0.26, "iao_charge_in_the_clean_stack": -0.15}, {"atom": "Se19", "bonds_angstrom": {"W29": 2.428, "W32": 2.556}, "bond_angles_degrees": [80.3], "iao_charge": -0.26, "iao_charge_in_the_clean_stack": -0.14}, {"atom": "Se7", "bonds_angstrom": {"W20": 2.531, "W6": 2.568, "Hf94": 3.058}, "bond_angles_degrees": [79.4, 117.4, 146.8], "iao_charge": -0.4, "iao_charge_in_the_clean_stack": -0.2}, {"atom": "W38", "bonds_angstrom": {"Se39": 2.488, "Se28": 2.489, "Se24": 2.504, "Se25": 2.518, "Se40": 2.536, "Se27": 2.563}, "iao_charge": 0.39, "iao_charge_in_the_clean_stack": 0.31}, {"atom": "W6", "bonds_angstrom": {"Se2": 2.502, "Se27": 2.502, "Se8": 2.507, "Se3": 2.509, "Se28": 2.531, "Se7": 2.568}, "iao_charge": 0.41, "iao_charge_in_the_clean_stack": 0.32}], "distances_across_the_defect_angstrom": {"Se40–Se39": 3.18, "Se18–Se19": 3.25, "Se8–Se7": 3.26, "Se40–Se8": 3.28, "Se18–Se39": 3.31, "Se18–Se7": 3.37}, "new_bonds_angstrom": {"Se7–Hf94": 3.06}, "broken_bonds_angstrom": {"Hf54–O148": 3.01, "Hf65–O178": 3.02}, "largest_move_of_a_host_atom_angstrom": {"within 5 Å": 0.31, "beyond": 0.36}, "hirshfeld_spins": {"W38": 0.35, "W6": 0.27, "W45": 0.16, "Se19": 0.08}, "hyperfine_couplings_MHz": [{"atom": "Se19", "isotope": "Se-77", "isotropic": 10.4, "principal_values": [-33.8, -31.4, 96.4]}, {"atom": "Se18", "isotope": "Se-77", "isotropic": 14.6, "principal_values": [-12.4, -6.9, 63.1]}, {"atom": "Se8", "isotope": "Se-77", "isotropic": 21.8, "principal_values": [0.9, 8.9, 55.7]}, {"atom": "W38", "isotope": "W-183", "isotropic": -23.1, "principal_values": [-43.5, -19.4, -6.4]}], "localised_orbitals": [{"eV": -0.18, "spin": "down", "filling": 1.0, "share_on_the_near_atoms": 0.76, "largest_shares": {"Se7": 0.22, "Se40": 0.18, "Se39": 0.14, "Se8": 0.12}}, {"eV": -0.05, "spin": "up", "filling": 1.0, "share_on_the_near_atoms": 0.77, "largest_shares": {"Se19": 0.24, "Se40": 0.17, "Se18": 0.16, "Se39": 0.04}}, {"eV": 0.05, "spin": "down", "filling": 1.0, "share_on_the_near_atoms": 0.77, "largest_shares": {"Se19": 0.26, "Se18": 0.2, "Se40": 0.1, "Se7": 0.06}}, {"eV": 0.14, "spin": "up", "filling": 1.0, "share_on_the_near_atoms": 0.76, "largest_shares": {"W38": 0.16, "W6": 0.12, "W45": 0.09, "Se8": 0.06}}, {"eV": 0.92, "spin": "down", "filling": 0.0, "share_on_the_near_atoms": 0.78, "largest_shares": {"W45": 0.15, "W38": 0.12, "W6": 0.09, "Se19": 0.08}}, {"eV": 0.94, "spin": "up", "filling": 0.0, "share_on_the_near_atoms": 0.76, "largest_shares": {"W29": 0.15, "W32": 0.1, "Se39": 0.1, "W45": 0.07}}, {"eV": 0.98, "spin": "down", "filling": 0.0, "share_on_the_near_atoms": 0.75, "largest_shares": {"W32": 0.14, "W20": 0.11, "W29": 0.11, "Se18": 0.1}}], "included_correction_for_periodic_images_eV": 0.01, "near_atoms_angstrom": {"Se8": [-1.5, 1.0, -1.4], "Se39": [0.1, -1.77, 1.44], "Se40": [0.07, -1.86, -1.73], "Se18": [1.75, 1.11, 1.53], "Se7": [-1.6, 1.11, 1.85], "Se19": [1.9, 1.07, -1.72], "W38": [-1.58, -2.82, -0.06], "W6": [-3.25, 0.1, 0.16], "W45": [1.69, -2.85, -0.09], "W20": [-1.65, 2.94, 0.11], "W29": [3.47, 0.17, -0.1], "W32": [1.88, 2.96, 0.0], "Se28": [-3.25, -1.75, -1.56], "Se27": [-3.17, -1.86, 1.71], "Se46": [3.3, -1.78, 1.55], "Se22": [0.06, 3.77, -1.6], "Se47": [3.37, -1.8, -1.69], "Hf78": [-0.08, -1.79, -4.64], "Se3": [-4.84, 1.03, -1.54], "Se24": [-1.55, -4.7, 1.59], "Hf94": [-1.1, 1.95, 4.75], "Se25": [-1.63, -4.76, -1.66], "Se2": [-4.92, 1.04, 1.77]}}, "change of HSE06's formation energy in a cell of twice the area, eV": 0.06, "higher_forms_without_the_electronic_search": {"r²SCAN": [{"eV_higher": 0.49, "net_spin_moment_mu_B": 1, "new_bonds_angstrom": {"Se18–Se19": 2.36}, "broken_bonds_angstrom": {"Hf54–O148": 2.99, "Hf65–O178": 2.94}}, {"eV_higher": 1.17, "net_spin_moment_mu_B": 1, "new_bonds_angstrom": {"Se39–Se40": 2.46}, "broken_bonds_angstrom": {"Se40–Hf78": 4.53}}]}}, {"charge": "−2", "formation_energy_eV": {"HSE06": 6.91, "HISS": 6.81, "r²SCAN": 5.93}, "in_HSE06": {"net_spin_moment_mu_B": 0, "atoms": [{"atom": "Se18", "bonds_angstrom": {"W32": 2.409, "W29": 2.531}, "bond_angles_degrees": [81.4], "iao_charge": -0.24, "iao_charge_in_the_clean_stack": -0.15}, {"atom": "Se40", "bonds_angstrom": {"W45": 2.517, "W38": 2.553, "Hf78": 2.874}, "bond_angles_degrees": [81.0, 128.3, 132.7], "iao_charge": -0.35, "iao_charge_in_the_clean_stack": -0.14}, {"atom": "Se39", "bonds_angstrom": {"W38": 2.471, "W45": 2.49}, "bond_angles_degrees": [83.2], "iao_charge": -0.28, "iao_charge_in_the_clean_stack": -0.17}, {"atom": "Se8", "bonds_angstrom": {"W20": 2.446, "W6": 2.516}, "bond_angles_degrees": [82.1], "iao_charge": -0.27, "iao_charge_in_the_clean_stack": -0.15}, {"atom": "Se19", "bonds_angstrom": {"W29": 2.478, "W32": 2.527}, "bond_angles_degrees": [80.1], "iao_charge": -0.35, "iao_charge_in_the_clean_stack": -0.14}, {"atom": "Se7", "bonds_angstrom": {"W20": 2.528, "W6": 2.583, "Hf94": 3.037}, "bond_angles_degrees": [79.2, 117.7, 146.8], "iao_charge": -0.41, "iao_charge_in_the_clean_stack": -0.2}, {"atom": "W45", "bonds_angstrom": {"Se39": 2.49, "Se36": 2.513, "Se37": 2.515, "Se40": 2.517, "Se47": 2.532, "Se46": 2.532}, "iao_charge": 0.36, "iao_charge_in_the_clean_stack": 0.31}, {"atom": "W6", "bonds_angstrom": {"Se27": 2.502, "Se2": 2.502, "Se3": 2.51, "Se8": 2.516, "Se28": 2.517, "Se7": 2.583}, "iao_charge": 0.39, "iao_charge_in_the_clean_stack": 0.32}], "distances_across_the_defect_angstrom": {"Se40–Se39": 3.16, "Se40–Se8": 3.24, "Se8–Se7": 3.26, "Se18–Se39": 3.27, "Se18–Se19": 3.27, "Se18–Se7": 3.34}, "new_bonds_angstrom": {"Se7–Hf94": 3.04}, "broken_bonds_angstrom": {"Hf54–O148": 3.1, "Hf65–O178": 3.08}, "largest_move_of_a_host_atom_angstrom": {"within 5 Å": 0.35, "beyond": 0.42}, "hirshfeld_spins": {"W45": -0.34, "W6": 0.32, "W29": -0.21, "W38": 0.21}, "localised_orbitals": [{"eV": 0.4, "spin": "down", "filling": 1.0, "share_on_the_near_atoms": 0.77, "largest_shares": {"Se19": 0.23, "Se18": 0.2, "Se40": 0.13, "W29": 0.04}}, {"eV": 0.44, "spin": "up", "filling": 1.0, "share_on_the_near_atoms": 0.78, "largest_shares": {"Se19": 0.3, "Se18": 0.19, "Se40": 0.09}}, {"eV": 0.55, "spin": "up", "filling": 1.0, "share_on_the_near_atoms": 0.77, "largest_shares": {"W6": 0.16, "W38": 0.15, "Se39": 0.08, "Se19": 0.08}}, {"eV": 0.59, "spin": "down", "filling": 1.0, "share_on_the_near_atoms": 0.77, "largest_shares": {"W45": 0.19, "Se19": 0.15, "W29": 0.1, "W38": 0.07}}, {"eV": 1.34, "spin": "down", "filling": 0.0, "share_on_the_near_atoms": 0.75, "largest_shares": {"W20": 0.15, "W32": 0.1, "W6": 0.08, "Se39": 0.08}}, {"eV": 1.36, "spin": "up", "filling": 0.0, "share_on_the_near_atoms": 0.74, "largest_shares": {"W32": 0.16, "W29": 0.13, "W20": 0.09, "Se18": 0.06}}, {"eV": 1.52, "spin": "down", "filling": 0.0, "share_on_the_near_atoms": 0.79, "largest_shares": {"W38": 0.15, "W6": 0.13, "W32": 0.1, "Se39": 0.07}}], "included_correction_for_periodic_images_eV": 0.09, "near_atoms_angstrom": {"Se39": [0.08, -1.78, 1.45], "Se8": [-1.54, 0.99, -1.41], "Se40": [0.07, -1.81, -1.7], "Se18": [1.72, 1.05, 1.47], "Se7": [-1.6, 1.1, 1.85], "Se19": [1.93, 1.08, -1.79], "W38": [-1.58, -2.83, -0.04], "W6": [-3.26, 0.07, 0.16], "W45": [1.71, -2.84, -0.1], "W20": [-1.69, 2.92, 0.09], "W29": [3.45, 0.09, -0.1], "W32": [1.89, 2.91, -0.05], "Se28": [-3.26, -1.78, -1.55], "Se22": [0.05, 3.74, -1.62], "Se27": [-3.18, -1.89, 1.72], "Se46": [3.32, -1.81, 1.57], "Se47": [3.39, -1.84, -1.7], "Hf78": [-0.09, -1.77, -4.57], "Se3": [-4.85, 1.01, -1.54], "Hf94": [-1.09, 1.95, 4.72], "Se36": [1.72, -4.72, 1.57], "Se2": [-4.93, 1.02, 1.77], "Se37": [1.72, -4.75, -1.74]}}, "change of HSE06's formation energy in a cell of twice the area, eV": 0.11, "higher_forms_without_the_electronic_search": {"HSE06": [{"eV_higher": 0.03, "net_spin_moment_mu_B": 2, "new_bonds_angstrom": {"Se7–Hf94": 3.06}, "broken_bonds_angstrom": {"Hf54–O148": 3.1, "Hf65–O178": 3.09}}], "r²SCAN": [{"eV_higher": 0.04, "net_spin_moment_mu_B": 2, "new_bonds_angstrom": {"Se7–Hf94": 3.02}, "broken_bonds_angstrom": {"Hf54–O148": 3.07, "Hf65–O178": 3.03}}, {"eV_higher": 1.8, "net_spin_moment_mu_B": 0, "new_bonds_angstrom": {"Se18–W45": 2.58, "Se19–W45": 2.61}, "broken_bonds_angstrom": {"Se36–W45": 3.71, "Se37–W45": 4.23, "Hf54–O148": 3.06, "Hf65–O178": 3.09}}]}}, {"charge": "−3", "formation_energy_eV": {"HSE06": 8.08, "HISS": 7.95, "r²SCAN": 6.89}, "in_HSE06": {"net_spin_moment_mu_B": 3, "atoms": [{"atom": "Se18", "bonds_angstrom": {"W32": 2.482, "W29": 2.496}, "bond_angles_degrees": [80.8], "iao_charge": -0.33, "iao_charge_in_the_clean_stack": -0.15}, {"atom": "Se40", "bonds_angstrom": {"W45": 2.523, "W38": 2.557, "Hf78": 2.842}, "bond_angles_degrees": [80.6, 127.6, 132.1], "iao_charge": -0.35, "iao_charge_in_the_clean_stack": -0.14}, {"atom": "Se39", "bonds_angstrom": {"W38": 2.481, "W45": 2.507}, "bond_angles_degrees": [82.3], "iao_charge": -0.34, "iao_charge_in_the_clean_stack": -0.17}, {"atom": "Se8", "bonds_angstrom": {"W20": 2.508, "W6": 2.518, "Hf83": 3.289}, "bond_angles_degrees": [80.6, 122.3, 131.1], "iao_charge": -0.33, "iao_charge_in_the_clean_stack": -0.15}, {"atom": "Se19", "bonds_angstrom": {"W29": 2.491, "W32": 2.514}, "bond_angles_degrees": [80.3], "iao_charge": -0.37, "iao_charge_in_the_clean_stack": -0.14}, {"atom": "Se7", "bonds_angstrom": {"W20": 2.543, "W6": 2.58, "Hf94": 3.087}, "bond_angles_degrees": [78.8, 116.0, 144.3], "iao_charge": -0.41, "iao_charge_in_the_clean_stack": -0.2}, {"atom": "W45", "bonds_angstrom": {"Se36": 2.499, "Se37": 2.505, "Se39": 2.507, "Se40": 2.523, "Se47": 2.524, "Se46": 2.536}, "iao_charge": 0.37, "iao_charge_in_the_clean_stack": 0.31}, {"atom": "W20", "bonds_angstrom": {"Se11": 2.489, "Se10": 2.508, "Se8": 2.508, "Se21": 2.513, "Se7": 2.543, "Se22": 2.548}, "iao_charge": 0.38, "iao_charge_in_the_clean_stack": 0.31}], "distances_across_the_defect_angstrom": {"Se40–Se39": 3.19, "Se40–Se8": 3.23, "Se18–Se7": 3.27, "Se18–Se19": 3.28, "Se8–Se7": 3.29, "Se18–Se39": 3.33}, "new_bonds_angstrom": {"Se7–Hf94": 3.09}, "broken_bonds_angstrom": {"Hf54–O148": 3.18, "Hf65–O178": 3.14}, "largest_move_of_a_host_atom_angstrom": {"within 5 Å": 0.31, "beyond": 0.71}, "hirshfeld_spins": {"W45": 0.44, "W20": 0.41, "W6": 0.4, "W38": 0.37}, "hyperfine_couplings_MHz": [{"atom": "Se39", "isotope": "Se-77", "isotropic": 11.2, "principal_values": [-15.2, -14.1, 63.0]}, {"atom": "Se18", "isotope": "Se-77", "isotropic": 15.4, "principal_values": [-2.8, -0.6, 49.7]}, {"atom": "Se8", "isotope": "Se-77", "isotropic": 10.3, "principal_values": [-8.1, -6.0, 45.2]}, {"atom": "Se19", "isotope": "Se-77", "isotropic": 4.5, "principal_values": [-4.4, -2.6, 20.5]}], "localised_orbitals": [{"eV": 0.78, "spin": "up", "filling": 1.0, "share_on_the_near_atoms": 0.78, "largest_shares": {"Se18": 0.17, "Se19": 0.16, "W38": 0.07, "W45": 0.06}}, {"eV": 0.9, "spin": "up", "filling": 1.0, "share_on_the_near_atoms": 0.76, "largest_shares": {"W20": 0.1, "W32": 0.1, "Se18": 0.1, "Se39": 0.1}}, {"eV": 0.92, "spin": "down", "filling": 1.0, "share_on_the_near_atoms": 0.79, "largest_shares": {"Se19": 0.32, "Se18": 0.26, "Se40": 0.05}}, {"eV": 1.02, "spin": "up", "filling": 1.0, "share_on_the_near_atoms": 0.8, "largest_shares": {"W45": 0.12, "W20": 0.1, "W6": 0.08, "Se39": 0.08}}, {"eV": 1.78, "spin": "down", "filling": 0.0, "share_on_the_near_atoms": 0.74, "largest_shares": {"W38": 0.16, "W45": 0.11, "W32": 0.08, "W6": 0.07}}, {"eV": 1.88, "spin": "down", "filling": 0.0, "share_on_the_near_atoms": 0.73, "largest_shares": {"W6": 0.12, "W20": 0.11, "W32": 0.1, "W29": 0.09}}, {"eV": 2.13, "spin": "down", "filling": 0.0, "share_on_the_near_atoms": 0.74, "largest_shares": {"W45": 0.13, "W20": 0.11, "W29": 0.08, "W6": 0.06}}], "included_correction_for_periodic_images_eV": 0.27, "near_atoms_angstrom": {"Se39": [0.05, -1.86, 1.51], "Se8": [-1.58, 0.97, -1.52], "Se40": [0.06, -1.81, -1.68], "Se18": [1.71, 1.02, 1.53], "Se7": [-1.55, 1.06, 1.76], "Se19": [1.84, 1.04, -1.75], "W38": [-1.59, -2.88, -0.05], "W6": [-3.29, 0.11, 0.11], "W45": [1.69, -2.89, -0.09], "W20": [-1.66, 2.93, 0.04], "W29": [3.42, 0.12, -0.05], "W32": [1.81, 2.91, -0.07], "Se28": [-3.27, -1.79, -1.55], "Se27": [-3.18, -1.87, 1.67], "Se46": [3.29, -1.83, 1.57], "Se22": [0.04, 3.77, -1.67], "Se21": [0.12, 3.83, 1.57], "Se47": [3.36, -1.83, -1.67], "Hf78": [-0.09, -1.77, -4.52], "Hf94": [-1.08, 1.94, 4.69], "Hf83": [-2.01, 0.79, -4.78], "Se36": [1.7, -4.75, 1.57], "Se11": [-3.3, 3.81, -1.61], "Se37": [1.7, -4.76, -1.76], "Se10": [-3.29, 3.87, 1.69]}}, "change of HSE06's formation energy in a cell of twice the area, eV": 0.15, "higher_forms_without_the_electronic_search": {"r²SCAN": [{"eV_higher": 0.0, "net_spin_moment_mu_B": 1, "new_bonds_angstrom": {"Se7–Hf94": 3.01}, "broken_bonds_angstrom": {"Hf54–O148": 3.14, "Hf65–O178": 3.08}}, {"eV_higher": 0.06, "net_spin_moment_mu_B": 1, "new_bonds_angstrom": {"Se7–Hf94": 3.02}, "broken_bonds_angstrom": {"Hf54–O148": 3.15, "Hf65–O178": 3.08}}]}}, {"charge": "−4", "formation_energy_eV": {"HSE06": 9.59, "HISS": 9.55, "r²SCAN": 8.17}, "in_HSE06": {"net_spin_moment_mu_B": 2, "atoms": [{"atom": "Se18", "bonds_angstrom": {"W32": 2.47, "W29": 2.495}, "bond_angles_degrees": [80.9], "iao_charge": -0.35, "iao_charge_in_the_clean_stack": -0.15}, {"atom": "Se40", "bonds_angstrom": {"W45": 2.527, "W38": 2.564, "Hf78": 2.798}, "bond_angles_degrees": [81.2, 126.8, 131.7], "iao_charge": -0.35, "iao_charge_in_the_clean_stack": -0.14}, {"atom": "Se39", "bonds_angstrom": {"W45": 2.477, "W38": 2.507}, "bond_angles_degrees": [83.3], "iao_charge": -0.35, "iao_charge_in_the_clean_stack": -0.17}, {"atom": "Se8", "bonds_angstrom": {"W20": 2.513, "W6": 2.551, "Hf83": 3.192}, "bond_angles_degrees": [81.0, 122.3, 131.1], "iao_charge": -0.37, "iao_charge_in_the_clean_stack": -0.15}, {"atom": "Se19", "bonds_angstrom": {"W29": 2.499, "W32": 2.5}, "bond_angles_degrees": [80.3], "iao_charge": -0.4, "iao_charge_in_the_clean_stack": -0.14}, {"atom": "Se7", "bonds_angstrom": {"W20": 2.552, "W6": 2.618, "Hf94": 3.038}, "bond_angles_degrees": [79.0, 115.8, 143.7], "iao_charge": -0.44, "iao_charge_in_the_clean_stack": -0.2}, {"atom": "W20", "bonds_angstrom": {"Se11": 2.479, "Se10": 2.502, "Se8": 2.513, "Se21": 2.522, "Se7": 2.552, "Se22": 2.557}, "iao_charge": 0.37, "iao_charge_in_the_clean_stack": 0.31}, {"atom": "W29", "bonds_angstrom": {"Se18": 2.495, "Se31": 2.498, "Se19": 2.499, "Se30": 2.501, "Se47": 2.528, "Se46": 2.538}, "iao_charge": 0.39, "iao_charge_in_the_clean_stack": 0.32}], "distances_across_the_defect_angstrom": {"Se40–Se39": 3.16, "Se40–Se8": 3.19, "Se18–Se7": 3.27, "Se18–Se19": 3.27, "Se39–Se7": 3.3, "Se8–Se7": 3.32}, "new_bonds_angstrom": {"Se7–Hf94": 3.04}, "broken_bonds_angstrom": {"Hf54–O148": 3.28, "Hf65–O178": 3.16}, "largest_move_of_a_host_atom_angstrom": {"within 5 Å": 0.36, "beyond": 1.56}, "hirshfeld_spins": {"W20": 0.42, "W29": 0.39, "W32": 0.32, "W45": 0.26}, "hyperfine_couplings_MHz": [{"atom": "Se39", "isotope": "Se-77", "isotropic": 20.1, "principal_values": [-20.5, -12.3, 93.0]}, {"atom": "Se8", "isotope": "Se-77", "isotropic": 6.9, "principal_values": [-8.4, -2.2, 31.4]}, {"atom": "Se18", "isotope": "Se-77", "isotropic": 1.8, "principal_values": [-13.0, -12.0, 30.4]}, {"atom": "W20", "isotope": "W-183", "isotropic": -19.5, "principal_values": [-30.1, -21.6, -6.7]}], "localised_orbitals": [{"eV": 1.13, "spin": "up", "filling": 1.0, "share_on_the_near_atoms": 0.77, "largest_shares": {"W45": 0.11, "W38": 0.11, "W6": 0.1, "Se18": 0.09}}, {"eV": 1.22, "spin": "up", "filling": 1.0, "share_on_the_near_atoms": 0.76, "largest_shares": {"W32": 0.13, "W29": 0.11, "W20": 0.1, "Se39": 0.08}}, {"eV": 1.35, "spin": "down", "filling": 1.0, "share_on_the_near_atoms": 0.77, "largest_shares": {"W38": 0.21, "W6": 0.14, "Se39": 0.07, "W45": 0.07}}, {"eV": 1.39, "spin": "up", "filling": 1.0, "share_on_the_near_atoms": 0.79, "largest_shares": {"W6": 0.12, "W38": 0.09, "W20": 0.08, "W29": 0.08}}, {"eV": 2.18, "spin": "down", "filling": 0.0, "share_on_the_near_atoms": 0.7, "largest_shares": {"W29": 0.16, "W32": 0.13, "Se39": 0.08, "W20": 0.06}}, {"eV": 2.27, "spin": "down", "filling": 0.0, "share_on_the_near_atoms": 0.73, "largest_shares": {"W45": 0.16, "W20": 0.16, "W32": 0.07, "Se18": 0.05}}], "included_correction_for_periodic_images_eV": 0.46, "near_atoms_angstrom": {"Se39": [0.08, -1.86, 1.49], "Se8": [-1.56, 0.96, -1.56], "Se40": [0.06, -1.79, -1.67], "Se7": [-1.5, 1.03, 1.76], "Se18": [1.76, 1.04, 1.53], "Se19": [1.87, 1.04, -1.74], "W6": [-3.26, 0.02, 0.1], "W38": [-1.63, -2.85, -0.06], "W20": [-1.67, 2.9, 0.03], "W45": [1.68, -2.9, -0.09], "W29": [3.45, 0.1, -0.05], "W32": [1.86, 2.91, -0.08], "Se28": [-3.29, -1.82, -1.59], "Se22": [0.05, 3.74, -1.66], "Se27": [-3.2, -1.91, 1.69], "Se46": [3.29, -1.85, 1.57], "Se21": [0.14, 3.79, 1.54], "Se47": [3.36, -1.85, -1.66], "Hf78": [-0.09, -1.76, -4.47], "Hf94": [-1.09, 1.92, 4.63], "Hf83": [-2.01, 0.8, -4.72], "Se11": [-3.29, 3.8, -1.63], "Se10": [-3.28, 3.85, 1.69], "Se30": [5.03, 1.02, 1.66], "Se31": [5.13, 1.01, -1.66]}}, "change of HSE06's formation energy in a cell of twice the area, eV": 0.24, "higher_forms_without_the_electronic_search": {"HSE06": [{"eV_higher": 0.12, "net_spin_moment_mu_B": 0, "new_bonds_angstrom": {"Se7–Hf94": 3.0}, "broken_bonds_angstrom": {"Hf54–O148": 3.27, "Hf65–O178": 3.15}}], "r²SCAN": [{"eV_higher": 0.1, "net_spin_moment_mu_B": 0, "new_bonds_angstrom": {"Se7–Hf94": 2.94}, "broken_bonds_angstrom": {"Hf54–O148": 3.25, "Hf65–O178": 3.1}}, {"eV_higher": 0.14, "net_spin_moment_mu_B": 0, "new_bonds_angstrom": {"Se7–Hf94": 2.98}, "broken_bonds_angstrom": {"Hf54–O148": 3.25, "Hf65–O178": 3.13}}, {"eV_higher": 1.52, "net_spin_moment_mu_B": 0, "new_bonds_angstrom": {"Se7–Hf94": 3.03, "Se18–W45": 2.58, "Se19–W45": 2.62, "Se37–Hf59": 2.99}, "broken_bonds_angstrom": {"Se36–W45": 3.61, "Se37–W45": 4.18, "Hf54–O148": 3.22, "Hf59–O137": 3.06, "Hf65–O178": 3.18}}]}}], "to_add_to_HSE06's_formation_energies_eV": {"with W from monolayer WSe₂ that is in equilibrium with the element Se": -1.91}, "HSE06's levels beyond that range, without the electronic search, eV": {"+2/+1": -0.42}, "agreement_of_the_functionals": {"formation_energies_of_one_sign": "6 of 6"}, "run_times": ["r²SCAN relaxation in our DFT code, 80 runs (209 to 210 atoms): 117 to 3,124 s each on 16 vCPUs (AMD EPYC, AMD EPYC 9755, Intel Xeon, Intel Xeon 6975P-C).", "search of the defect's forms with the learned potential PET-MAD, 2 runs (209 atoms): 182 to 232 s each on 16 vCPUs (AMD EPYC, Intel Xeon).", "r²SCAN single point with a search for lower states in our DFT code, 8 runs (209 to 210 atoms): 329 to 2,003 s each on 32 vCPUs (AMD EPYC, Intel Xeon).", "r²SCAN rough single points on the proposed forms in our DFT code, 6 runs (209 atoms): 242 to 341 s each on 16 vCPUs (Intel Xeon, Intel Xeon 6975P-C, Intel Xeon Platinum 8488C).", "relaxations with a learned potential, and not DFT, 14 runs (209 atoms): 6 to 12 s each on one shared H100.", "HSE06 relaxation in our DFT code, 2 runs (210 to 420 atoms): 37 to 58 s each on one H200.", "HSE06 single point with a search for lower states in our DFT code (210 atoms): 66 s on one H200.", "HSE06 relaxation in our DFT code, 11 runs (209 atoms): 391 to 2,453 s each on 32 vCPUs (AMD EPYC, Intel Xeon).", "HSE06 single point with a search for lower states in our DFT code, 6 runs (209 atoms): 2,051 to 7,457 s each on 32 vCPUs (AMD EPYC).", "HISS single point with a search for lower states in our DFT code, 6 runs (209 atoms): 93 to 460 s each on one H100.", "HISS single point with a search for lower states in our DFT code (210 atoms): 122 s on one H200.", "TASK single point with a search for lower states in our DFT code, 6 runs (209 atoms): 20 to 61 s each on one H100.", "TASK single point with a search for lower states in our DFT code (210 atoms): 364 s on 32 vCPUs (AMD EPYC).", "HSE06 single point with a search for lower states in our DFT code, 10 runs (209 atoms): 73 to 548 s each on one H100.", "r²SCAN relaxation in our DFT code (210 atoms): 20 s on one H100.", "HSE06 relaxation in our DFT code, 6 runs (419 atoms): 93 to 383 s each on one H100."]}